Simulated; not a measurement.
{"formula": "Y5Mg4In", "space_group": "P4/mmm", "property": "relaxed structure and formation energy", "method": {"name": "r²SCAN", "program": "dft", "known_error": "On alloys and other crystals with few anions or none in our tests, it missed measured formation enthalpies by 0.05 eV per atom and volumes by 1.5% on average. Its competing phases and elements may have used any of our builds. Put on one zero, their energies agreed within 0.13 meV per atom in nine of ten, but about one magnetic run in fifty ended in another state."}, "notes": ["A learned potential took the relaxation's first steps, and DFT finished it. No distortion of lower symmetry was looked for, except any that an order of spins or orbitals brings, so the crystal may be unstable against one.", "The hull is built from a list of measured and predicted phases of these elements, in the same method. Most of those were relaxed by a learned potential and then loosely by DFT, which in a few left the potential's cell as it was.", "In our tests the cohesive energies of 22 transition metals missed by 0.4 eV per atom on average, and a compound carries its elements' errors in proportion.", "The states at the Fermi level are averaged over about 0.1 eV.", "A label such as Y1 counts that element's sites, in the structure's order.", "The formation energy is relative to hcp Y (ferromagnetic in r²SCAN, unlike the real metal; the moments lower that metal by about 40 meV per Y atom), hcp Mg and tetragonal In.", "Our list of phases has no other structure of this formula, so none was compared."], "caution": "Some of these results are doubtful; see the notes after them.", "values": {"formation_energy_eV_per_atom": -0.226, "energy_above_hull_meV_per_atom": 12, "cohesive_energy_eV_per_atom": 3.21, "band_gap_eV": 0.0, "states_at_fermi_level_per_eV_per_atom": 0.86, "unenhanced_sommerfeld_coefficient_mJ_per_K2_per_mol_of_atoms": 2.03, "density_g_per_cm3": 3.98, "volume_Å3_per_atom": 27.42, "magnetic_order": "ferrimagnetic", "kind_of_order_is_decided_in_this_method": false, "net_moment_μB_per_formula_unit": 0.11, "dimensions_of_bonding": 3, "is_polar": false, "nearest_neighbours_Å": {"Y–In": 3.27, "Y–Mg": 3.28}, "neighbours": {"Y1": "8 Mg at 3.30 Å and 6 Y (4 at 3.80 and 2 at 3.83 Å)", "Y2": "8 Mg (4 at 3.28 and 4 at 3.30 Å) and 6 Y (1 at 3.79, 4 at 3.80 and 1 at 3.83 Å)", "Y3": "4 In at 3.27 Å, 4 Mg at 3.30 Å and 6 Y (1 at 3.72, 1 at 3.79 and 4 at 3.80 Å)", "Mg1": "8 Y at 3.30 Å", "Mg2": "8 Y (4 at 3.28 and 4 at 3.30 Å)", "In": "8 Y at 3.27 Å [cube]"}, "shortest_distances_of_other_pairs_Å": {"Mg–In": 3.78, "Mg–Mg": 3.78, "In–In": 3.8}, "lowest_mixture_of_other_formulas": [{"formula": "Y6Mg5In", "space_group": "Cmmm", "share_of_atoms": 0.6, "formation_energy_eV_per_atom": -0.217, "structure_is_from": "Alexandria"}, {"formula": "Y4Mg3In", "space_group": "R-3m", "share_of_atoms": 0.4, "formation_energy_eV_per_atom": -0.269, "structure_is_from": "Alexandria"}], "energy_above_that_mixture_meV_per_atom": 12}, "structure": {"cell": {"a": 3.804, "c": 18.95}, "sites": [["Y", "1a", 0, 0, 0], ["Y", "2g", 0, 0, 0.202], ["Y", "2g", 0, 0, 0.4018], ["Mg", "2h", 0.5, 0.5, 0.1011], ["Mg", "2h", 0.5, 0.5, 0.3008], ["In", "1d", 0.5, 0.5, 0.5]], "relaxed_in": "r²SCAN", "before_relaxation": {"source": "a calculated one from the Alexandria database", "space_group": "P4/mmm", "cell": {"a": 3.799, "c": 18.906}, "sites": [["Y", "1a", 0, 0, 0], ["Y", "2g", 0, 0, 0.2011], ["Y", "2g", 0, 0, 0.4002], ["Mg", "2h", 0.5, 0.5, 0.1006], ["Mg", "2h", 0.5, 0.5, 0.2996], ["In", "1d", 0.5, 0.5, 0.5]]}}, "notes_on_the_results": {"notes": ["The relaxed crystal is itself among the listed phases, one from Alexandria.", "The magnetic order is undecided, since the lowest states are too close to rank with confidence. DFT often gives a metal weak moments that the real one lacks, so this one's may not be real."]}, "run_times": {"relaxation_and_ground_state": ["The learned potential PET-MAD, first guess at the structure, which DFT may not use (10 atoms): 9 s on 4 vCPUs (AMD EPYC).", "r²SCAN single point, 8 runs (10 atoms): from 11 s (128 k-points, light settings) to 34 s (196 k-points, spin-polarised, light settings) on 4 vCPUs (AMD EPYC), summing to 2.9 min.", "r²SCAN single point, 5 runs (spin-polarised): from 16 s (20 atoms, 81 k-points, light settings) to 27 s (20 atoms, 64 k-points, light settings) on 16 vCPUs (AMD EPYC), summing to 1.8 min.", "r²SCAN relaxation (10 atoms, 144 k-points, spin-polarised, 4 steps): 19 s on 16 vCPUs (AMD EPYC).", "r²SCAN single point with band energies (10 atoms, 324 k-points, bands at 111 k-points, spin-polarised): 19 s on 16 vCPUs (AMD EPYC).", "Together these used 51 vCPU-minutes."]}}